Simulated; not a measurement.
{"formula": "BaGaSnH", "space_group": "P3m1", "property": "point defect", "of": {"defect": "Dy on Ba's site"}, "method": {"name": "HSE06 supercell at one k-point, with the atoms held where r²SCAN left them after a search in PBEsol, and corrected for its size, with the 4f electrons of Dy held in the core, as many as Dy³⁺ has", "program": "VASP 6.6.1, with our DFT code for the band gap and the permittivities, and pydefect 0.10.1 for the correction", "known_error": "This sort of defect wasn't checked systematically, but donors' levels deeper than 0.1 eV were 0.3 eV from measured ones on average, and anion vacancies' 0.5 eV; any level at which the 4f shell of Dy gains or loses an electron is missing, and so is any charge that needs one."}, "notes": ["Only the nearest neighbours are listed, so longer bonds may be left out.", "A shallow level's depth isn't the hybrid's own, since the model takes its mass and permittivity from the study in r²SCAN.", "The remaining notes are on the crystal's structure and ground state.", "With spin–orbit coupling a gap in r²SCAN is usually too narrow, so it needn't be nearer the real one than the gap without."], "caution": "Some of these results are doubtful; see the notes after them.", "structure": {"cell": {"a": 4.561, "c": 5.387}, "sites": [["Ba", "1a", 0, 0, 0], ["Ga", "1b", "1/3", "2/3", 0.4172], ["Sn", "1c", "2/3", "1/3", 0.5419], ["H", "1b", "1/3", "2/3", 0.0985]], "relaxed_in": "r²SCAN", "starting_structure": "a calculated one from the Materials Project"}, "values": {"host_band_gap_eV": 0.82, "stable_charges": [1, 0], "transition_levels": [{"charges": "+1/0", "above_valence_band_eV": 0.82, "below_conduction_band_eV": 0.0, "kind": "shallow donor"}]}, "ground_state": {"method": "r²SCAN", "program": "our DFT code", "energy_above_hull_meV_per_atom": 0, "magnetic_order": "none"}, "notes_on_the_results": {"notes": ["Charges from +1 to −1 were calculated, in a supercell of 48 atoms whose images lie 10.6 Å apart. There, at one mean-value k-point, away from Γ, VASP relaxed ten defect structures with PBEsol, and then, with r²SCAN, the best at each charge that the defect held. A relaxation stops, often at its first step in the second functional, once it is predicted to gain under 4 meV more in the first or 8 meV in the second, and that gain is counted. One that runs out of steps may have up to 50 meV left. The size correction (after Kumagai and Oba) uses a static permittivity of 16 to 22 by axis. Across a direct gap of only 0.55 eV that permittivity may be too large, and so the correction too small.", "VASP then ran HSE06 on two of the defect's structures and on the perfect cell, with the atoms held. Those are the states that were stable in r²SCAN or might become so, and the hybrid hasn't tested any other charge. The valence-band top is the perfect cell's highest level, moved by r²SCAN's step from its k-point to the true top, and the gap of 0.8 eV is HSE06's by our DFT code. These values leave out spin–orbit coupling, which narrows the ground state's gap by 0.13 eV.", "As the Fermi level rises through the gap, the defect's charge goes from +1 to 0. (+1/0) is shallow: no deeper state of its electron was found, and a hydrogen-like model with a calculated band mass of 0.074 free-electron masses binds it by under 0.01 eV. No negative state was found to be stable in the gap.", "Counting from the valence-band top, the study from r²SCAN's energies, in the same gap, has (+1/0) shallow, under 0.01 eV from the conduction-band bottom by a hydrogen-like model.", "At a charge of +1, it has 3 H at 2.28 Å and 3 Sn at 3.63 to 3.67 Å, where Ba had 3 H at 2.69 Å and 3 Sn at 3.61 Å, and lies 0.3 Å off the site.", "In HSE06 some of the charge is in a band at a charge of 0, so that state is left out.", "The 4f electrons of Dy are held in the core, so any band edge, level or trapping that they would bring is left out. At a charge of −1 the extra electrons spread widely from each of the search's usual starting structures that settled in PBEsol, whose conduction band lies too low. So four distorted starting structures were relaxed again at a k-point where that band lies 0.10 eV higher. None gave a settled structure with those electrons localised in the gap. A DX centre isn't ruled out.", "These further numbers aren't settled. A state at a charge of 0 isn't counted, since some of the charge is in a band. If it is counted, then by HSE06's own states, at +1 and 0, (+1/0) lies 0.21 eV inside the conduction band. The energy of so spread an electron depends on the cell. At its one k-point, the perfect crystal's lowest empty level lies 0.54 eV above the conduction-band bottom, and the electron gains up to 0.11 eV by exchange with itself.", "The remaining notes are on the crystal's structure and ground state.", "At its size, the gap in r²SCAN is typically 20 to 40% too narrow, by our tests, and can be under half the real one."]}, "run_times": {"this_property": ["Our DFT code, r²SCAN single point (4 atoms, 5×5×5 k-mesh): 6 s on 4 vCPUs (Intel Xeon).", "Our DFT code, HSE06 single point (4 atoms, 144 k-points): 18 s on 16 vCPUs (Intel Xeon).", "Our DFT code, r²SCAN single point with band energies (4 atoms, 243 k-points, bands at 4 k-points): 8 s on 4 vCPUs (Intel Xeon).", "Our DFT code, r²SCAN DFPT Γ-point phonons, permittivity and Born charges with their ground state (4 atoms, 448 k-points, 1,183-point k-mesh for the density and further k-points of its own for the field's response): 34 s on 16 vCPUs (AMD EPYC).", "pydefect, finite-size charge corrections, 10 runs: 2 to 4 s each on 4 vCPUs, summing to 26 s.", "Its runs, timed or not, include those on the perfect crystal, and the semilocal search for the defect's structures."]}}